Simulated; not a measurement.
{"formula": "Ba2Mg2SnSi", "space_group": "P4mm", "property": "Mössbauer parameters", "of": {"nucleus": "119Sn"}, "method": {"name": "r²SCAN", "program": "dft", "known_error": "In our tests its isomer shifts missed 27 measured ones by 0.12 mm/s on average, and its splittings were typically a quarter off, and too large for tin(II)."}, "notes": ["The parameters are for atoms at rest. Velocities are for the γ ray of 23.87 keV. The splitting has the sign of eQVzz, for the excited level's tabulated quadrupole moment Q of −132 mb (Stone, IAEA, INDC(NDS)-0833, 2021).", "The isomer shift is against CaSnO₃ or SnO₂, from the density at the nucleus by a straight line that is fitted to the measured shifts of 27 sites. How well it ranks similar crystals hasn't been tested.", "Spin–orbit coupling is left out, which can move the gradients at and beside Sn. In our tests it moved some heavy elements' by next to nothing, and Bi's in Bi₂Se₃ by over half."], "structure": {"cell": {"a": 4.794, "c": 8.041}, "sites": [["Ba", "1a", 0, 0, 0], ["Ba", "1b", 0.5, 0.5, 0.3278], ["Mg", "2c", 0.5, 0, 0.6777], ["Sn", "1a", 0, 0, 0.4592], ["Si", "1b", 0.5, 0.5, 0.8723]], "relaxed_in": "r²SCAN", "starting_structure": "a calculated one from the Open Quantum Materials Database"}, "values": {"sites": {"Sn": {"isomer_shift_mm_per_s": 1.85, "quadrupole_splitting_mm_per_s": -0.39, "Vzz_1e21_V_per_m2": 4.76, "asymmetry": 0, "Vzz_axis": "along c"}}}, "ground_state": {"method": "r²SCAN", "program": "dft", "energy_above_hull_meV_per_atom": 16, "magnetic_order": "none"}, "notes_on_the_results": {"notes": ["By Löwdin's projections, Sn's valence shell holds 1.48 s and 3.79 p electrons, of which the p orbital along the axis of Vzz holds 1.27 electrons, and the two across it 1.26 each on average. These counts move charge from anions to cations, so they compare only between sites with like neighbours, and to about 0.03 electron. In our tests an imbalance of under 0.2 electron followed the gradient poorly. In a few test crystals an s electron was worth about +3.6 mm/s of shift, and a p electron −0.4."]}, "run_times": {"this_property": ["r²SCAN single point with electric field gradients (6 atoms, 2,016 k-points): 12 s on 16 vCPUs (AMD EPYC).", "r²SCAN single point with electric field gradients (6 atoms, 980 k-points): 15 s on 4 vCPUs (AMD EPYC).", "r²SCAN single point (6 atoms, 486 k-points): 16 s on 4 vCPUs (AMD EPYC).", "Together these used 5.3 vCPU-minutes."]}}